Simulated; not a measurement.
{"formula": "Cu2CdGeTe2Se2", "space_group": "Fmm2", "property": "orbital make-up of the electronic states", "method": {"name": "r²SCAN+rVV10, with Löwdin's projections of the states", "program": "our DFT code", "known_error": "In our tests on 61 crystals, our DFT code and VASP agreed within 0.05 eV on a centre and 1 point on a share nine times in ten, but another choice of orbitals often changes a share by 10 to 60% of itself, and typically moves a centre by 0.1 eV, or by 0.3 for an early metal's d and 0.7 for a metal's p."}, "notes": ["Our DFT code projects the states on free atoms' orbitals, made orthogonal by Löwdin's method, and our own script averages over energy, so counts and shares are approximate.", "A shell's centre is the mean energy of the middle 80% of its filled states, over all its element's atoms, and its marks are the means around their 10% and 90% points. Its count includes its share of the bonds, so a formally empty shell has one too.", "In our tests against measurement (in arXiv:1505.05245 and arXiv:2007.11150), r²SCAN put the d states of Zn and Cd 1.6 to 3.2 eV too high.", "Energies are from the Fermi level, and states are counted down to −12 eV, or −17 for Cd 4d, Ge 4s, Ge 4p, Te 5s, Te 5p and Se 4p. A shell may have gaps between its marks, so its centre is a mean and needn't be a level. Weight in a distant band can pull a mark far out, and the centre too.", "Densities of states are of both spins, and are converged to about 5%, except beside narrow peaks and in dips. Those at the Fermi level are averaged over about 0.1 eV, so beside a steep edge they take in its tail.", "The rest of the states lies in shells that aren't named, such as most elements' outer s, or in no orbital, as between the atoms. Most metals' empty p shells aren't projected on, so their neighbours' counts and shares take in part of that weight.", "These states are calculated without spin–orbit coupling, which would split Se 4p and Te 5p.", "The remaining notes are on the crystal's structure and ground state.", "r²SCAN+rVV10 puts Cu's and Ag's filled d levels too high, so such a compound's gap is typically 0.6 to 1.1 eV too narrow, and can close."], "structure": {"cell": {"a": 8.407, "b": 8.452, "c": 11.439}, "sites": [["Cu", "8b", 0.25, 0.25, 0], ["Cd", "4a", 0, 0, 0.2255], ["Ge", "4a", 0, 0, 0.732], ["Te", "8c", 0, 0.2381, 0.8752], ["Se", "8d", 0.2285, 0, 0.6016]], "relaxed_in": "r²SCAN+rVV10", "starting_structure": "a calculated one from the Open Quantum Materials Database"}, "values": {"filled_shells": {"Cu 3d": {"electrons_per_atom": 9.8, "centre_eV": -2.33, "lower_mark_eV": -3.7, "upper_mark_eV": -1.2}, "Cd 4d": {"electrons_per_atom": 10.0, "centre_eV": -9.19, "lower_mark_eV": -9.4, "upper_mark_eV": -9.0}, "Ge 4s": {"electrons_per_atom": 1.4, "centre_eV": -9.96, "lower_mark_eV": -14.6, "upper_mark_eV": -5.6}, "Ge 4p": {"electrons_per_atom": 2.3, "centre_eV": null, "lower_mark_eV": null, "upper_mark_eV": -2.0}, "Te 5s": {"electrons_per_atom": 1.8, "centre_eV": -11.82, "lower_mark_eV": -12.6, "upper_mark_eV": -6.8}, "Te 5p": {"electrons_per_atom": 4.6, "centre_eV": -3.31, "lower_mark_eV": -5.9, "upper_mark_eV": -0.8}, "Se 4p": {"electrons_per_atom": 4.7, "centre_eV": -3.87, "lower_mark_eV": -6.2, "upper_mark_eV": -1.2}}, "states_at_the_fermi_level_per_eV_per_atom": 0.006, "mean_states_per_eV_per_atom_in_ranges_from_the_fermi_level": {"−1.5 to 0 eV": 0.56, "−0.3 to 0 eV": 0.072, "0 to 0.3 eV": 0.007, "0 to 1.5 eV": 0.17}, "shares_at_the_fermi_level_percent": {"Te 5p": 45, "Cu 3d": 30, "Se 4p": 17, "Ge 4s": 2, "Ge 4p": 1, "the rest": 5}, "states_at_the_fermi_level_per_eV_per_atom_of_its_element": {"Cu 3d": 0.008, "Cd 4d": 0.0, "Ge 4s": 0.001, "Ge 4p": 0.0, "Te 5s": 0.0, "Te 5p": 0.012, "Se 4p": 0.004}}, "ground_state": {"method": "r²SCAN+rVV10", "program": "our DFT code", "energy_above_hull_meV_per_atom": 30, "magnetic_order": "none"}, "notes_on_the_results": {"notes": ["Part of Ge 4p lies far down, among the s bands, which pull its lower mark down to −13.0 eV, and can pull its centre too, which comes out at −5.62 eV, so neither is given as a value.", "Within 1.5 eV of the Fermi level the density of states, per eV and atom and averaged over about 0.1 eV, is highest (1.05) at the lower end of that range. Unaveraged, it is under 0.002, as in a gap or a very light band, from about +1.33 to +1.57 eV."]}, "run_times": {"this_property": ["Our DFT code, r²SCAN+rVV10 single point with density of states (8 atoms, 7×7×7 k-mesh, 13×13×13 k-mesh for the density of states): 43 s on 16 vCPUs (AMD EPYC)."]}}